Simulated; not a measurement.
{"formula": "SrMgTe2", "space_group": "Pnma", "property": "lattice thermal conductivity", "of": {"temperature_K": 300}, "method": {"name": "the phonons' Boltzmann equation by relaxation times, with three-phonon and isotope scattering, and wave-like tunnelling between branches, on forces from r²SCAN+rVV10", "program": "The DFT code and phono3py 4.13, with our own scripts for the force constants", "known_error": "In our tests near 300 K, some in PBEsol, crystals that were too anharmonic for this method or had imaginary modes came out at 0.3 to 4 times the measured value."}, "notes": ["The crystal is taken as perfectly ordered, and any mixing of its elements on one kind of site, as in a solid solution, would usually lower the conductivity, and greatly if their masses differ widely.", "An element's sites are numbered in the order in which the structure lists them.", "Wavevectors q are in the reciprocal axes of the conventional cell.", "The values leave out spin–orbit coupling.", "The remaining notes are on the crystal's structure and ground state.", "The gap in r²SCAN+rVV10 is typically 20 to 30% too narrow, by our tests.", "With spin–orbit coupling a gap in r²SCAN+rVV10 is usually too narrow, so it needn't be nearer the real one than the gap without."], "caution": "Some of these results are doubtful; see the notes after them.", "structure": {"cell": {"a": 6.834, "b": 4.632, "c": 17.946}, "sites": [["Sr", "4c", 0.2477, 0.25, 0.0641], ["Mg", "4c", 0.3213, 0.25, 0.8317], ["Te", "4c", 0.2251, 0.25, 0.6843], ["Te", "4c", 0.2531, 0.25, 0.4258]], "relaxed_in": "r²SCAN+rVV10", "starting_structure": "a calculated one from the Alexandria database"}, "values": {"conductivity_W_per_m_K": null}, "ground_state": {"method": "r²SCAN+rVV10", "program": "dft", "energy_above_hull_meV_per_atom": 101, "magnetic_order": "none"}, "notes_on_the_results": {"notes": ["The conductivity isn't settled, since the fitted force constants give imaginary phonons, among them one of 4i cm⁻¹ at q = (0, 0, 1/2) (in the Brillouin zone of Pnma), moving the atoms mostly along b, with 70% of its kinetic energy on Te (39% on Te1 and 31% on Te2) and 24% on Sr, which may be the fit's error or a real instability.", "With the imaginary modes simply left out, phono3py gives 2.0 W/(m K) at 300 K, as a mean over directions, with principal values from 1.4 to 2.6. That is by relaxation times and tunnelling, and without four-phonon scattering. It may be far off, and counts as no value. In our test in DFT, five real crystals with modes of up to 110i cm⁻¹ came out at 0.3 to 1.9 times their measured conductivities.", "In its harmonic spectrum, by frozen waves, a mode at Γ or on the zone's boundary is too soft, beside the calculation's noise, to be sure of its frequency or that it's real."]}, "run_times": {"this_property": ["Drawing of randomly displaced supercells: 2 s on 4 vCPUs (Intel Xeon).", "r²SCAN+rVV10 single point, 90 runs: from 6 s (48 atoms, 4 k-points) to 69 s (80 atoms, 4 k-points) on 16 vCPUs, summing to 42 min.", "r²SCAN DFPT permittivity and Born charges with their ground state (16 atoms, 24 k-points, 128-point k-mesh for the density and further k-points of its own for the field's response): 2.0 min on 16 vCPUs (Intel Xeon).", "phono3py, harmonic phonons, after a fit of force constants to given forces (16 atoms, 495 q-points): 56 s on 16 vCPUs (AMD EPYC).", "phono3py, phonon Boltzmann transport by relaxation times with three-phonon scattering, after a fit of force constants to given forces (16 atoms, 495 q-points): 2.9 min on 16 vCPUs (AMD EPYC).", "Together these used 13 vCPU-hours."]}}